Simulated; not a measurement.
{"material": "amorphous SiO₂/largely crystalline HfO₂ with an oxide layer of 50% B and 50% In", "family": "dipole layers between amorphous silica and largely crystalline hafnia", "design": {"dopant": "B", "codopant": "In", "share": 50}, "added_cations_1e14_per_cm2": {"B": 3.63, "In": 3.63}, "method": "Learned potentials made this structure. NEP89 quenched the two films, and PET-MAD relaxed them, and then, with every mass set to 25 u, melted the middle of the stack at 5000 K, held it at 3200 K for 4.5 ps, cooled it to 1400 K in 9 ps and then to 100 K, and relaxed it. r²SCAN at 500 eV (PAW, Γ point, dipole correction) then relaxed it for up to 12 steps, towards 0.12 eV/Å. Atoms tagged 0 stayed where the potentials put them, and those tagged 2 moved as one body. The undoped stacks' and crystalline oxides' values were calculated beforehand in the DFT code, with the same PAW files. A threshold shift is the vacuum step of a blank, which is the same stack with a layer of HfO₂, less this stack's.", "check_against_measurements": "This method missed its check: for six elements, differences between mean shifts were 0.32 V off, where 0.25 was allowed and predicting no change gives 0.44. That supports a large change's direction, and not its size. The other quantities are unchecked. No measured shift was compared for B. No measured shift was compared for In.", "limits": "There is no silicon channel, gate metal or fixed charge, and the layer was put at the interface by hand. The potentials have no explicit long-range electrostatics. PET-MAD's energies favour large dipoles more than r²SCAN's do, so it probably exaggerates differences between layers. The slab's free faces can set its gap. The melt's height is fixed by an assumed volume for each oxide, which the added thickness mostly repeats.", "note": "This is one small glass. Its step scatters from glass to glass by 0.6 to 1.2 V, depending on the layer, so only the mean of many is a prediction. A state's shares are as the DFT code divides it among the atoms, and another division would give other shares.", "zero_of_the_shifts": "The blank only adds HfO₂ to HfO₂, which should shift nothing, yet its vacuum step lies 0.26 ± 0.05 V from that of the stack with no layer, for an unknown cause. So the zero of these shifts is unsure by about that much, and those from the blank were mostly more negative than the measured ones. This layer's mean shift is negative from the blank and positive from the stack with no layer, so the calculation doesn't show which way it moves a threshold.", "threshold_shift_of_all_cells_V": {"mean": -0.071, "standard_error": 0.074, "cells": 126, "mean_from_the_stack_with_no_layer": 0.189}, "r2SCAN": {"vacuum_step_hafnia_less_silica_eV": -0.348, "slab_gap_eV": 3.274, "highest_filled_state_shares": {"O": 0.95, "Si": 0.0, "Hf": 0.05, "In": 0.0, "B": 0.0}, "lowest_empty_state_shares": {"O": 0.54, "Si": 0.06, "Hf": 0.06, "In": 0.34, "B": 0.01}, "threshold_shift_V": -1.292, "largest_force_left_eV_per_angstrom": 0.06, "dopants": {"B": {"effective_coordination_number": 2.95, "oxygen_bond_angstrom": 1.38, "share_of_its_oxygens_on_Si": 0.0, "share_of_its_oxygens_on_Hf": 0.91}, "In": {"effective_coordination_number": 4.57, "oxygen_bond_angstrom": 2.126, "share_of_its_oxygens_on_Si": 0.32, "share_of_its_oxygens_on_Hf": 0.84}}, "Si_O_Si_bridges": 43, "oxygens_on_one_Si": 10, "O_O_bonds": 0}, "HSE06_on_that_structure": {"vacuum_step_hafnia_less_silica_eV": -0.394, "slab_gap_eV": 4.347}, "structure_from_the_learned_potentials": {"cell_angstrom": [10.5, 10.5, 29.0], "elements": "O O Si O Si O Si O O O O Si O Si O O Si O O O O O O Si O O O O Si O O O Si Si Si O O Si O O Si O Si O O Si Si O O Si O Si Si O Si Si O O O O O O O O O O O Si O O Si Si O O Hf Hf O O O Hf Hf O O O O Hf Hf O Hf O Hf Hf O O O O O O O Hf Hf O O O O O O O O O Hf Hf O O O Hf Hf O O Hf O Hf O O O O Hf O Hf Hf O Hf Hf O O O O O Hf O Hf O O O In O B O O O In O B B In O B O O O O O In O", "tags": "00001100111011010101000000110000100001011011001110101111010001100100101011122122111212212221211121221111211112211212122221222111222112221212122111111111111111111111", "positions_angstrom": [[2.664, 7.051, 7.587], [5.564, 3.476, 8.059], [6.219, 0.589, 7.089], [2.446, 10.055, 8.999], [9.628, 4.064, 13.982], [8.838, 1.202, 10.267], [6.163, 3.412, 6.558], [1.375, 8.033, 5.554], [3.416, 3.61, 15.956], [7.038, 6.708, 10.201], [0.495, 7.73, 12.128], [8.824, 4.387, 7.376], [10.22, 3.228, 15.277], [5.673, 3.578, 11.495], [7.292, 1.156, 8.201], [2.255, 3.078, 12.558], [5.41, 6.345, 6.065], [4.279, 6.915, 9.993], [6.736, 7.254, 5.755], [0.083, 9.813, 10.274], [0.376, 8.959, 7.806], [8.032, 5.595, 8.056], [9.531, 3.603, 8.617], [0.558, 3.048, 8.639], [3.46, 4.846, 8.637], [6.916, 9.828, 6.354], [0.684, 7.665, 16.008], [4.395, 3.329, 10.535], [0.179, 8.973, 6.208], [4.008, 6.889, 5.371], [3.392, 2.081, 8.659], [5.607, 4.732, 5.741], [0.873, 2.814, 11.759], [7.649, 8.38, 6.546], [3.836, 6.4, 8.514], [9.908, 4.815, 6.236], [5.872, 1.86, 6.092], [9.83, 0.377, 11.239], [5.21, 6.528, 7.663], [1.585, 7.835, 9.937], [7.932, 10.318, 13.669], [7.77, 8.082, 8.157], [5.618, 6.709, 10.942], [9.614, 6.899, 9.804], [9.162, 8.438, 5.909], [3.307, 0.58, 8.036], [8.159, 6.826, 9.085], [8.355, 9.126, 14.632], [10.122, 3.485, 12.526], [0.934, 4.253, 6.13], [0.556, 1.208, 11.868], [4.21, 3.451, 8.923], [7.278, 1.331, 9.878], [5.416, 2.818, 12.97], [1.085, 9.211, 9.185], [5.643, 9.787, 11.753], [0.987, 2.714, 5.509], [5.692, 5.226, 11.678], [1.383, 4.032, 7.66], [1.86, 5.415, 5.497], [4.829, 0.07, 7.785], [1.049, 2.986, 10.147], [6.828, 2.747, 10.637], [2.594, 0.757, 6.581], [7.766, 3.491, 6.577], [5.51, 1.451, 16.212], [0.278, 0.039, 5.701], [2.464, 6.873, 5.967], [5.616, 8.154, 11.714], [0.528, 1.597, 7.89], [0.431, 6.847, 10.762], [1.073, 1.298, 6.36], [0.282, 10.305, 16.134], [9.856, 5.251, 17.77], [0.884, 0.325, 18.149], [2.492, 8.745, 23.209], [1.022, 8.748, 21.815], [10.352, 6.789, 19.835], [8.993, 8.756, 21.608], [2.494, 1.744, 23.208], [0.833, 6.839, 17.929], [4.812, 0.036, 20.031], [1.056, 5.45, 11.163], [1.347, 10.497, 23.629], [3.125, 7.08, 12.742], [2.494, 5.242, 23.206], [10.41, 3.495, 22.093], [5.316, 8.984, 18.067], [7.747, 5.247, 23.193], [3.792, 6.994, 23.578], [5.156, 6.996, 22.103], [2.408, 8.645, 11.992], [3.79, 10.495, 23.584], [7.653, 0.029, 19.167], [5.024, 7.131, 19.871], [9.761, 1.732, 17.826], [8.993, 1.746, 21.611], [7.669, 7.074, 19.709], [1.025, 5.244, 21.81], [5.154, 10.496, 22.105], [8.767, 1.713, 19.548], [1.755, 4.963, 17.069], [4.147, 1.725, 18.636], [7.029, 4.993, 18.469], [3.739, 8.75, 21.622], [3.1, 5.871, 15.347], [10.421, 8.817, 18.156], [2.681, 10.334, 17.155], [6.394, 10.202, 13.111], [6.269, 8.747, 21.809], [5.158, 3.495, 22.102], [6.715, 2.698, 14.825], [3.594, 8.157, 15.513], [6.271, 1.744, 21.816], [2.498, 0.166, 19.627], [10.412, 6.996, 22.091], [3.843, 8.657, 19.456], [9.044, 6.999, 23.561], [6.601, 10.494, 23.627], [7.746, 8.747, 23.194], [8.997, 5.248, 21.608], [0.164, 3.459, 17.135], [1.346, 3.496, 23.629], [9.042, 10.499, 23.571], [3.743, 1.743, 21.622], [2.488, 7.57, 18.555], [3.486, 1.725, 16.625], [7.96, 8.062, 17.314], [7.748, 1.745, 23.198], [10.408, 10.499, 22.096], [3.791, 3.491, 23.578], [9.494, 8.746, 16.181], [6.262, 7.157, 18.127], [6.271, 5.247, 21.808], [6.602, 3.499, 23.624], [1.349, 6.993, 23.624], [1.676, 2.198, 17.559], [9.041, 3.497, 23.564], [8.832, 5.417, 19.536], [3.743, 5.242, 21.622], [2.109, 9.459, 15.411], [1.025, 1.747, 21.813], [6.603, 6.998, 23.622], [9.735, 3.535, 19.898], [8.792, 8.795, 19.478], [6.351, 0.105, 10.512], [6.996, 3.745, 17.867], [8.009, 3.968, 13.992], [10.209, 0.206, 19.935], [10.307, 5.524, 14.151], [6.006, 0.564, 18.087], [7.922, 1.227, 14.464], [3.956, 6.9, 15.853], [2.795, 4.787, 16.163], [1.529, 5.922, 13.229], [7.023, 3.639, 16.528], [3.702, 0.827, 19.598], [4.048, 10.248, 11.894], [1.751, 9.61, 13.473], [8.926, 10.236, 12.388], [4.99, 6.545, 16.663], [3.106, 0.834, 14.839], [3.53, 1.559, 12.992], [7.075, 2.616, 18.688]]}, "structure_after_r2SCAN": {"cell_angstrom": [10.5, 10.5, 29.0], "elements": "O O Si O Si O Si O O O O Si O Si O O Si O O O O O O Si O O O O Si O O O Si Si Si O O Si O O Si O Si O O Si Si O O Si O Si Si O Si Si O O O O O O O O O O O Si O O Si Si O O Hf Hf O O O Hf Hf O O O O Hf Hf O Hf O Hf Hf O O O O O O O Hf Hf O O O O O O O O O Hf Hf O O O Hf Hf O O Hf O Hf O O O O Hf O Hf Hf O Hf Hf O O O O O Hf O Hf O O O In O B O O O In O B B In O B O O O O O In O", "tags": "00001100111011010101000000110000100001011011001110101111010001100100101011122122111212212221211121221111211112211212122221222111222112221212122111111111111111111111", "positions_angstrom": [[2.664, 7.051, 7.587], [5.564, 3.476, 8.059], [6.219, 0.589, 7.089], [2.446, 10.055, 8.999], [9.683, 4.147, 13.967], [8.913, 1.277, 10.194], [6.163, 3.412, 6.558], [1.375, 8.033, 5.554], [3.605, 3.722, 15.831], [7.037, 6.674, 10.171], [0.571, 7.836, 12.118], [8.824, 4.387, 7.376], [10.301, 3.397, 15.29], [5.71, 3.584, 11.465], [7.292, 1.156, 8.201], [2.339, 3.051, 12.495], [5.41, 6.345, 6.065], [4.288, 6.932, 9.984], [6.736, 7.254, 5.755], [0.08, 9.818, 10.239], [0.376, 8.959, 7.806], [8.032, 5.595, 8.056], [9.531, 3.603, 8.617], [0.558, 3.048, 8.639], [3.46, 4.846, 8.637], [6.916, 9.828, 6.354], [0.928, 7.737, 15.755], [4.426, 3.322, 10.52], [0.179, 8.973, 6.208], [4.008, 6.889, 5.371], [3.392, 2.081, 8.659], [5.607, 4.732, 5.741], [0.929, 2.835, 11.751], [7.649, 8.38, 6.546], [3.836, 6.4, 8.514], [9.908, 4.815, 6.236], [5.872, 1.86, 6.092], [9.859, 0.417, 11.181], [5.21, 6.528, 7.663], [1.593, 7.827, 9.905], [7.966, 10.363, 13.595], [7.77, 8.082, 8.157], [5.634, 6.705, 10.933], [9.619, 6.916, 9.827], [9.162, 8.438, 5.909], [3.307, 0.58, 8.036], [8.176, 6.827, 9.087], [8.446, 9.159, 14.509], [10.216, 3.504, 12.556], [0.934, 4.253, 6.13], [0.584, 1.228, 11.817], [4.21, 3.451, 8.923], [7.34, 1.352, 9.857], [5.465, 2.816, 12.915], [1.086, 9.207, 9.178], [5.729, 9.789, 11.69], [0.987, 2.714, 5.509], [5.704, 5.226, 11.661], [1.383, 4.032, 7.66], [1.86, 5.415, 5.497], [4.829, 0.07, 7.785], [1.075, 3.028, 10.132], [6.863, 2.757, 10.602], [2.594, 0.757, 6.581], [7.766, 3.491, 6.577], [5.658, 1.514, 16.07], [0.278, 0.039, 5.701], [2.464, 6.873, 5.967], [5.68, 8.159, 11.675], [0.528, 1.597, 7.89], [0.439, 6.882, 10.799], [1.073, 1.298, 6.36], [0.478, 10.365, 15.913], [9.998, 5.478, 17.514], [1.064, 0.412, 17.945], [2.76, 8.88, 22.948], [1.289, 8.884, 21.555], [10.579, 6.912, 19.615], [9.26, 8.892, 21.347], [2.762, 1.879, 22.948], [1.052, 6.941, 17.725], [5.04, 0.187, 19.789], [1.058, 5.5, 11.242], [1.614, 10.632, 23.369], [3.198, 7.106, 12.659], [2.761, 5.377, 22.946], [10.677, 3.63, 21.832], [5.511, 9.105, 17.82], [8.014, 5.382, 22.932], [4.059, 7.129, 23.318], [5.424, 7.131, 21.842], [2.545, 8.659, 11.849], [4.057, 10.63, 23.323], [7.833, 0.144, 18.986], [5.225, 7.28, 19.62], [9.914, 1.746, 17.589], [9.26, 1.881, 21.35], [7.86, 7.206, 19.523], [1.292, 5.379, 21.549], [5.421, 10.631, 21.845], [8.946, 1.812, 19.307], [1.944, 5.038, 16.994], [4.306, 1.904, 18.482], [7.203, 5.125, 18.286], [4.006, 8.885, 21.362], [3.223, 5.978, 15.252], [10.626, 8.9, 17.918], [2.88, 10.402, 17.019], [6.412, 10.221, 13.078], [6.536, 8.882, 21.549], [5.425, 3.63, 21.842], [6.767, 2.751, 14.701], [3.815, 8.247, 15.301], [6.538, 1.879, 21.556], [2.706, 0.29, 19.463], [10.679, 7.131, 21.831], [4.035, 8.82, 19.208], [9.311, 7.134, 23.3], [6.868, 10.629, 23.367], [8.013, 8.882, 22.934], [9.264, 5.383, 21.347], [0.297, 3.581, 17.158], [1.614, 3.631, 23.369], [9.309, 10.634, 23.31], [4.01, 1.878, 21.362], [2.703, 7.685, 18.344], [3.638, 1.849, 16.508], [8.171, 8.195, 17.146], [8.015, 1.88, 22.938], [10.676, 10.634, 21.835], [4.058, 3.626, 23.318], [9.708, 8.796, 15.961], [6.448, 7.277, 17.919], [6.538, 5.382, 21.548], [6.869, 3.634, 23.363], [1.616, 7.128, 23.363], [1.832, 2.286, 17.418], [9.308, 3.632, 23.303], [9.019, 5.58, 19.292], [4.01, 5.377, 21.362], [2.328, 9.544, 15.257], [1.292, 1.882, 21.553], [6.87, 7.133, 23.362], [9.996, 3.656, 19.444], [8.985, 8.914, 19.239], [6.478, 0.084, 10.471], [7.115, 3.879, 17.686], [8.073, 4.012, 13.901], [10.416, 0.312, 19.702], [10.26, 5.658, 14.066], [6.178, 0.674, 17.916], [7.996, 1.276, 14.363], [4.14, 6.994, 15.685], [2.967, 4.878, 16.07], [1.553, 6.098, 13.325], [7.014, 3.789, 16.357], [3.89, 0.996, 19.448], [4.144, 10.256, 11.702], [2.007, 9.738, 13.3], [8.904, 10.271, 12.274], [5.182, 6.626, 16.471], [3.276, 0.914, 14.743], [3.577, 1.505, 12.845], [7.265, 2.747, 18.498]]}, "run_times": ["melt and quench of 2 cells with the learned potential PET-MAD, 64 runs (164 atoms): 2,041 to 6,182 s each on 4 vCPUs (AMD EPYC, Intel Xeon).", "r²SCAN relaxation, 128 runs (164 atoms): 115 to 1,090 s each on 16 vCPUs (AMD EPYC, Intel Xeon).", "HSE06 single point, 4 runs (164 atoms): 442 to 849 s each on 16 vCPUs (AMD EPYC, Intel Xeon)."]}